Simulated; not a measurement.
{"subject": "Diffusion of one Cu adatom on two layers of pseudomorphic Ir on Ru(0001)", "series": ["Adatoms on two layers of pseudomorphic Ir on Ru(0001), in which the adatom changes", "Cu adatoms on Ru(0001), with a pseudomorphic cap beneath them, in which the cap changes"], "substrate": "The cell has Ir₃₂Ru₄₈ and one adatom, in 10.79 × 10.79 Å at 60°, and is 24.0 Å high. It was cut from the hcp crystal (a = 2.697 Å in r²SCAN+rVV10, and r²SCAN+rVV10's c/a of 1.577), with close-packed rows along x, and its lowest 32 atoms are held. The added element's arrangement is a chosen model, begun on the sites that continue the metal's own stacking, and wasn't compared with others, such as mixed, clustered or misfitted ones. The clean slab was relaxed in each semilocal method, also from one random shake, which found nothing lower by over 0.02 eV. No other reconstruction was tried, whatever the real face does.", "method": {"r²SCAN+rVV10": "Plane-wave PAW in the DFT code, with a cutoff of 570 eV (the middle of a smooth one), 3 × 3 k-points centred on Γ, Gaussian smearing of 0.15 eV extrapolated to zero, and a dipole correction. Sites and saddles were run without spin, unless a test of each found a lower magnetic state. Each site and saddle is converged to 0.03 eV/Å on DFT's own forces, and each saddle's DFT curvature along its path is negative or nearly zero, unless a doubt says otherwise. Forces had an SCF tolerance of 1e-6 eV an atom, which is looser than the default. Each energy had the default, and the program's search for lower electronic states.", "PBEsol": "Converged in the same way at its own lattice constant (-0.2%), with a cutoff of 420 eV. Its points began at r²SCAN+rVV10's, and it had no search of its own for other sites or paths.", "RPBE": "Converged in the same way at its own lattice constant (+1.4%), with a cutoff of 420 eV. Its points began at r²SCAN+rVV10's, and it had no search of its own for other sites or paths.", "search": "The learned potential PET-MAD-S v1.6.0 and then PET-OMAD-S v1.0.0, corrected to this case's 12 r²SCAN+rVV10 points, proposed the structures. From 6 unlike places it found 2 sites and traced 1 path between sites, and 4 exchanges with one surface atom, of which DFT followed the lowest if it came within about 0.6 eV of the hops. Every energy here is DFT's, but which sites a saddle joins, and the stability of each point in other directions, rest on that corrected potential. An exchange that DFT didn't follow can still end far below the adatom's lowest site.", "left_out": "The energies have no zero-point or thermal part, and no spin–orbit coupling. The cell is neutral, and the surface has no defects but those named."}, "known_errors": ["No measurement on a strained, capped, alloyed or partly covered metal was compared. Against 87 measured barriers on flat faces, mostly of metals, r²SCAN+rVV10's median error is 26% (0.08 eV), more often too high than too low, which misses our mark of 20%. Between cases that share an adatom or a substrate and differ by over 0.1 eV, it has the right order in 169 of 186 pairs, with a mean error of 47% of the mean difference. The measurements have errors too, and those of different laboratories sometimes differ severalfold. On the 67 that all three have, the median errors are 25% in r²SCAN+rVV10, 26% in PBEsol and 19% in RPBE.", "Against 26 measured adsorption energies of metal atoms, nearly all on metals, r²SCAN+rVV10's median error is 26% (0.53 eV; always guessing the measured median gives 15%), and it binds too strongly in 21. That misses our mark of 10%.", "A harder search from other starts, begun on another potential, was made for 24 random cases of this sort. It changed none of 31 barriers by over 0.03 eV, and 2 more had a value in only one of the searches. Rearranged structures are only met by chance, and it met one over 0.1 eV below the usual search's lowest in 1 of those cases. In one its lowest site was 1.6 eV (20%) higher.", "In 15 random cases on flat metals, two more layers with a finer k-mesh and more vacuum changed barriers by a mean of 0.01 eV (2% of their mean size) and at most 0.03 eV, and adsorption energies by a mean of 0.04 eV (1% or less of their mean size) and at most 0.14 eV. In 1 case the larger cell gave no barrier. In one more the two cells' lowest sites were unlike structures, 2.8 eV apart.", "In 11 random cases on flat metals, a wider cell changed barriers by a mean of 0.01 eV (3% of their mean size) and at most 0.07 eV, and adsorption energies by a mean of 0.04 eV (1% of their mean size) and at most 0.11 eV. In one more the two cells' lowest sites were unlike structures, 1.1 eV apart."], "meanings": "An adsorption energy is from the clean slab and the free atom, and is negative where the atom binds. A barrier for hopping is the highest saddle on the lowest route that was found from the adatom's lowest site to a copy of it, less that site's energy. A structure counts as rearranged, and not as a site, if an atom of the slab has left its place, or if the adatom lies over 2 Å below where it would touch the slab from above (by covalent radii).", "doubts": ["Some of these results are doubtful; see the notes after them."], "energies_eV": {"barrier for hopping, in the easiest direction": {"r²SCAN+rVV10": 0.16, "PBEsol": 0.157, "RPBE": 0.133}, "adsorption energy": {"r²SCAN+rVV10": -3.788, "PBEsol": -3.67, "RPBE": -2.858}}, "agreement_between_methods": ["The barrier for hopping spans 0.027 eV among these 3 methods, or 18% of their mean size.", "The adsorption energy spans 0.930 eV among these 3 methods, or 27% of their mean size.", "They agree on the sign of each energy that more than one of them gives."], "rates_per_second": {"about": "At 25, 100, 250 and 400 °C, for crossing one copy of that saddle from the site that its barrier counts from, by transition-state theory with no tunnelling or recrossing. Every method takes r²SCAN+rVV10's prefactors, which treat the adatom alone, on a held slab, as a quantum harmonic oscillator. The prefactors haven't been checked against measurements, and an error of 0.1 eV in a barrier changes a rate 49-fold at 25 °C and 5.6-fold at 400 °C.", "hopping, in the easiest direction": {"prefactor": "2.2e12, 2.2e12, 2.2e12, 2.2e12 (from vibrations of 3.0, 3.0 and 6.3 THz at the site, and 3.9 and 6.4 THz across the saddle)", "note": "The barrier is under 3 kT from 250 °C in RPBE, and from 400 °C in r²SCAN+rVV10 and PBEsol. The motion is then no longer by separate hops, and the rate is only a scale.", "r²SCAN+rVV10": "4.4e9, 1.5e10, 6.4e10, 1.4e11", "PBEsol": "5.0e9, 1.7e10, 6.9e10, 1.5e11", "RPBE": "1.3e10, 3.6e10, 1.2e11, 2.3e11", "fastest_over_slowest": "2.9, 2.3, 1.8, 1.6"}}, "routes_in_r²SCAN+rVV10": {"barrier for hopping, in the easiest direction": "Routes of this height span the whole plane. On the corrected potential one of them has 2 moves, of 1.6 and 1.6 Å, and advances by (1.4, 2.3) Å."}, "sites_and_saddles_in_r²SCAN+rVV10": {"lowest site": {"place": "an fcc hollow (above no atom of the second layer)", "nearest_neighbours_A": "3 Ir at 2.48", "height_over_the_clean_slab's_outermost_atom_A": 1.92, "most_displaced_atom_of_the_slab": "Ir, by 0.05 Å", "adatom's_Bader_charge_e": 0.32, "adatom's_Hirshfeld_moment_muB": 0.0, "change_in_the_work_function_eV": -0.62, "atoms_around_the_adatom_A": "Cu 0.00 0.00 0.00; Ir 1.39 -0.80 -1.90; Ir 0.00 1.60 -1.90; Ir -1.39 -0.80 -1.90; Ir 2.70 1.56 -1.91; Ir 0.00 -3.12 -1.91; Ir -2.71 1.56 -1.91"}, "saddle of the hop": {"energy_over_the_lowest_site_eV": 0.16, "place": "a bridge", "nearest_neighbours_A": "2 Ir at 2.41", "height_over_the_clean_slab's_outermost_atom_A": 1.95, "most_displaced_atom_of_the_slab": "Ir, by 0.07 Å", "adatom's_Bader_charge_e": 0.32, "adatom's_Hirshfeld_moment_muB": 0.0, "change_in_the_work_function_eV": -0.64, "adatom's_rough_share_of_the_motion_along_the_path": 0.98, "atoms_around_the_adatom_A": "Cu 0.00 0.00 0.00; Ir 0.69 -1.23 -1.95; Ir -0.72 1.21 -1.95; Ir 2.00 1.16 -1.92; Ir -2.04 -1.18 -1.93; Ir 0.66 3.51 -1.95; Ir 3.37 -1.18 -1.95; Ir -0.69 -3.53 -1.95; Ir -3.40 1.16 -1.95"}, "other site 1": {"energy_over_the_lowest_site_eV": 0.019, "place": "an hcp hollow (above an atom of the second layer)", "nearest_neighbours_A": "3 Ir at 2.48", "height_over_the_clean_slab's_outermost_atom_A": 1.91, "most_displaced_atom_of_the_slab": "Ir, by 0.05 Å", "adatom's_Bader_charge_e": 0.32, "adatom's_Hirshfeld_moment_muB": 0.0, "change_in_the_work_function_eV": -0.61, "atoms_around_the_adatom_A": "Cu 0.00 0.00 0.00; Ir -1.39 0.80 -1.89; Ir 0.00 -1.61 -1.89; Ir 1.39 0.80 -1.89; Ir 0.00 3.12 -1.91; Ir -2.70 -1.56 -1.91; Ir 2.70 -1.56 -1.91; Ir 0.00 0.00 -4.11"}}, "clean_surface": {"work_function_eV": {"r²SCAN+rVV10": 5.75, "PBEsol": 5.72, "RPBE": 5.44}, "top_layer's_d_band_centre_from_the_Fermi_level_eV": {"r²SCAN+rVV10": {"Ir": -2.33}}}, "free_atom": {"moment_muB": {"r²SCAN+rVV10": 1.0, "PBEsol": 1.0, "RPBE": 1.0}}, "notes_on_the_results": {"doubts": ["For the lowest site, saddle of the hop, other site 1 and clean slab, the program warned in r²SCAN+rVV10 that it couldn't rule out a lower magnetic state."]}, "run_times": ["r²SCAN+rVV10 relaxation of a bulk metal in the DFT code (2 atoms): 12 s on 8 vCPUs (AMD EPYC).", "r²SCAN+rVV10 relaxation of a clean slab (80 atoms): 1,285 s on 16 vCPUs (AMD EPYC).", "search for sites and paths on the learned potential PET-MAD-S v1.6.0 (81 atoms): 181 s on 8 vCPUs (AMD EPYC).", "r²SCAN+rVV10 single points that steer the search in the DFT code, 2 runs (81 atoms): 157 to 749 s each on 16 vCPUs (Intel Xeon).", "search for sites and paths on the learned potential PET-OMAD-S v1.0.0, corrected to the DFT points so far, 2 runs (81 atoms): 87 to 127 s each on 8 vCPUs (AMD EPYC, Intel Xeon).", "r²SCAN+rVV10 points that settle a minimum, and its search for lower states, in the DFT code, 2 runs (81 atoms): 1,747 to 1,947 s each on 16 vCPUs (AMD EPYC).", "r²SCAN+rVV10 points that settle a saddle, and its search for lower states, in the DFT code (81 atoms): 4,939 s on 16 vCPUs (Intel Xeon).", "r²SCAN+rVV10 single point of a clean slab, with the search for lower states, in the DFT code (80 atoms): 1,677 s on 16 vCPUs (AMD EPYC).", "r²SCAN+rVV10 states of a free atom in the DFT code (1 atoms): 40 s on 8 vCPUs (AMD EPYC).", "r²SCAN+rVV10 single points for the adatom's vibrations in the DFT code, 2 runs (81 atoms): 345 to 346 s each on 16 vCPUs (AMD EPYC).", "PBEsol relaxation of a bulk metal in the DFT code (2 atoms): 8 s on 8 vCPUs (AMD EPYC).", "PBEsol relaxation of a clean slab, 2 runs (80 atoms): 23 to 272 s each on 16 vCPUs (AMD EPYC).", "PBEsol single point of a clean slab, with the search for lower states, in the DFT code (80 atoms): 392 s on 16 vCPUs (Intel Xeon).", "PBEsol states of a free atom in the DFT code (1 atoms): 11 s on 8 vCPUs (AMD EPYC).", "PBEsol points that settle a minimum, and its search for lower states, in the DFT code, 2 runs (81 atoms): 268 to 598 s each on 16 vCPUs (AMD EPYC, Intel Xeon).", "PBEsol points that settle a saddle, and its search for lower states, in the DFT code (81 atoms): 457 s on 16 vCPUs (Intel Xeon).", "RPBE relaxation of a bulk metal in the DFT code (2 atoms): 8 s on 8 vCPUs (AMD EPYC).", "RPBE relaxation of a clean slab, 2 runs (80 atoms): 25 to 384 s each on 16 vCPUs (AMD EPYC).", "RPBE single point of a clean slab, with the search for lower states, in the DFT code (80 atoms): 441 s on 16 vCPUs (AMD EPYC).", "RPBE states of a free atom in the DFT code (1 atoms): 11 s on 8 vCPUs (AMD EPYC).", "RPBE points that settle a minimum, and its search for lower states, in the DFT code, 2 runs (81 atoms): 811 to 1,280 s each on 16 vCPUs (Intel Xeon, Intel Xeon Platinum 8488C).", "RPBE points that settle a saddle, and its search for lower states, in the DFT code (81 atoms): 409 s on 16 vCPUs (AMD EPYC)."]}